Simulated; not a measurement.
{"formula": "Cd2Sn2Sb3P", "space_group": "C2", "property": "quasiparticle band gap", "method": {"name": "G₀W₀ from HSE06, without phonons or spin–orbit coupling", "program": "dft", "known_error": "In our tests on six crystals whose gaps in r²SCAN are too narrow to start from, G₀W₀ from HSE06 without spin–orbit coupling was 0.1 to 0.5 eV wider than the measured gap."}, "notes": ["Spin–orbit coupling on Sb and Sn can narrow the gap by tenths of an eV or more where their p or d states form a band edge, above all a degenerate one.", "The DFT code gives the quasiparticle levels, and our own scripts extrapolate them in plane waves and k-points and interpolate them onto a denser mesh of k-points."], "structure": {"cell": {"a": 13.976, "b": 6.402, "c": 6.34, "beta": 116.14}, "sites": [["Cd", "4c", 0.1145, 0, 0.841], ["Sn", "4c", 0.121, 0.4638, 0.3845], ["Sb", "2a", 0, 0.7268, 0], ["Sb", "4c", 0.2497, 0.7253, 0.758], ["P", "2b", 0, 0.2407, 0.5]], "relaxed_in": "r²SCAN+rVV10", "starting_structure": "a calculated one from the Open Quantum Materials Database"}, "values": {"band_gap_eV": 0.36, "gap_type": "direct", "valence_top_at": "Γ", "conduction_bottom_at": "Γ", "least_direct_gap_eV": 0.36, "numerical_error_eV": 0.07, "quasiparticle_weight_at_valence_top": 0.74, "quasiparticle_weight_at_conduction_bottom": 0.76, "gap_between_the_same_states_in_HSE06_eV": 0.36, "gap_between_the_same_states_with_bare_exchange_eV": 4.6, "band_gap_with_spin_orbit_eV": null}, "ground_state": {"method": "r²SCAN+rVV10", "program": "dft", "energy_above_hull_meV_per_atom": 17, "band_gap_eV": 0.08, "band_gap_with_spin_orbit_eV": 0.0, "magnetic_order": "none"}, "notes_on_the_results": {"notes": ["On 32 k-points, with the screening and the empty bands cut off at 100 eV, G₀W₀'s gap is an unconverged 0.41 eV. Extrapolating the mesh, from 12 and 32 points, changes that by +0.05 eV. Extrapolating the basis, by runs with harder PAW files and cutoffs of up to 260 eV on a coarser mesh, and by a remainder that is fitted to higher cutoffs in small cells, changes it by −0.09 eV. The numerical error is about ±0.07 eV, mostly from the basis.", "Spin–orbit coupling leaves r²SCAN with little or no gap, so its effect isn't estimated.", "The gap with spin–orbit coupling isn't given. The coupling's effect is taken from r²SCAN's band edges, and without a hybrid the crystal has hardly any gap."]}, "run_times": {"this_property": ["G₀W₀@HSE06 quasiparticle energies with their ground state, 2 runs (8 atoms, 637 bands, 100 eV screening cutoff): 38 s (4 k-points) and 97 s (12 k-points) on 4 vCPUs (AMD EPYC).", "G₀W₀@HSE06 quasiparticle energies with their ground state, 4 runs (8 atoms): from 26 s (4 k-points, 698 bands, 105 eV screening cutoff) to 84 s (4 k-points, 2,500 bands, 260 eV screening cutoff) on 16 vCPUs (AMD EPYC), summing to 3.2 min.", "r²SCAN+rVV10 single point with band energies (8 atoms, 200 k-points, bands at 14 k-points): 10 s on 16 vCPUs (AMD EPYC).", "r²SCAN single point, 2 runs (8 atoms): 19 s (36 k-points) and 27 s (360 k-points) on 4 vCPUs.", "r²SCAN single point with band energies, 3 runs (8 atoms, 200 k-points): from 32 s (bands at 5 k-points) to 1.8 min (bands at 242 k-points) on 4 vCPUs (Intel Xeon), summing to 3.0 min.", "r²SCAN+SOC single point with band energies (8 atoms, 135 k-points, with a search for the band edges over many further k-points): 55 s on 16 vCPUs (AMD EPYC).", "r²SCAN single point with band energies (8 atoms, 200 k-points, bands at 2 k-points): 25 s on 4 vCPUs (AMD EPYC).", "Together these used 95 vCPU-minutes."]}}